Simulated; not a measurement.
{"formula": "Cu6TiVSe8", "space_group": "P-4m2", "property": "relaxed structure and formation energy", "method": {"name": "r²SCAN", "program": "dft", "known_error": "On compounds other than oxides and halides in our tests, it missed measured formation enthalpies by 0.06 eV per atom and volumes by 1.6% on average. Its competing phases and elements may have used any of our builds. Put on one zero, their energies agreed within 0.13 meV per atom in nine of ten, but about one magnetic run in fifty ended in another state."}, "notes": ["A learned potential took the relaxation's first steps, and DFT finished it. No distortion of lower symmetry was looked for, except any that an order of spins or orbitals brings, so the crystal may be unstable against one.", "The hull is built from a list of measured and predicted phases of these elements, in the same method. Most of those were relaxed by a learned potential and then loosely by DFT, which in a few left the potential's cell as it was.", "In our tests the cohesive energies of 22 transition metals missed by 0.4 eV per atom on average, and a compound carries its elements' errors in proportion.", "The states at the Fermi level are averaged over about 0.1 eV.", "A label such as Cu1 counts that element's sites, in the structure's order.", "Our list of phases has no other structure of this formula, so none was compared."], "structure": {"cell": {"a": 7.947, "c": 5.616}, "sites": [["Cu", "1a", 0, 0, 0], ["Cu", "1b", 0.5, 0.5, 0], ["Cu", "4i", 0.2489, 0.2489, 0.5], ["Ti", "1c", 0.5, 0.5, 0.5], ["V", "1d", 0, 0, 0.5], ["Se", "4j", 0.2399, 0, 0.2598], ["Se", "4k", 0.2522, 0.5, 0.2527]], "relaxed_in": "r²SCAN", "before_relaxation": {"source": "a guess, made by putting other elements into another crystal's structure, and relaxing or resizing it with learned potentials", "space_group": "P-4m2", "cell": {"a": 7.919, "c": 5.595}, "sites": [["Cu", "1a", 0, 0, 0], ["Cu", "1b", 0.5, 0.5, 0], ["Cu", "4i", 0.2482, 0.2482, 0.5], ["Ti", "1c", 0.5, 0.5, 0.5], ["V", "1d", 0, 0, 0.5], ["Se", "4j", 0.2414, 0, 0.2577], ["Se", "4k", 0.2504, 0.5, 0.2511]]}}, "values": {"formation_energy_eV_per_atom": -0.61, "energy_above_hull_meV_per_atom": 0, "cohesive_energy_eV_per_atom": 3.92, "band_gap_eV": 0.0, "states_at_fermi_level_per_eV_per_atom": 0.57, "unenhanced_sommerfeld_coefficient_mJ_per_K2_per_mol_of_atoms": 1.35, "density_g_per_cm3": 5.21, "volume_Å3_per_atom": 22.17, "magnetic_order": "none", "dimensions_of_bonding": 3, "is_polar": false, "nearest_neighbours_Å": {"V–Se": 2.34, "Cu–Se": 2.4, "Ti–Se": 2.41}, "neighbours": {"Cu1": "4 Se at 2.40 Å and 2 V at 2.81 Å [CuSe₄ tetrahedron, angles 105 to 112°]", "Cu2": "4 Se at 2.43 Å and 2 Ti at 2.81 Å [CuSe₄ tetrahedron]", "Cu3": "4 Se (2 at 2.40 and 2 at 2.43 Å), 1 V at 2.80 Å and 1 Ti at 2.82 Å [CuSe₄ tetrahedron]", "Ti": "4 Se at 2.41 Å and 6 Cu (2 at 2.81 and 4 at 2.82 Å) [TiSe₄ tetrahedron]", "V": "4 Se at 2.34 Å and 6 Cu (4 at 2.80 and 2 at 2.81 Å) [VSe₄ tetrahedron]", "Se1": "1 V at 2.34 Å and 3 Cu at 2.40 Å", "Se2": "1 Ti at 2.41 Å and 3 Cu at 2.43 Å"}, "shortest_distances_of_other_pairs_Å": {"Cu–Cu": 3.96}, "lowest_mixture_of_other_formulas": [{"formula": "Cu3TiSe4", "space_group": "P-43m", "share_of_atoms": 0.5, "formation_energy_eV_per_atom": -0.641, "structure_is_from": "OQMD"}, {"formula": "Cu3VSe4", "space_group": "P-43m", "share_of_atoms": 0.5, "formation_energy_eV_per_atom": -0.576, "structure_is_from": "the Materials Project"}], "energy_above_that_mixture_meV_per_atom": -2}, "notes_on_the_results": {"notes": ["Through its 4 Se, Cu1 shares edges with 2 V, and corners with 8 Cu (Cu–Se–Cu 111°). Through its 4 Se, Cu2 shares edges with 2 Ti, and corners with 8 Cu (Cu–Se–Cu 110°). Through its 4 Se, Cu3 shares edges with 1 Ti and 1 V, and corners with 8 Cu (Cu–Se–Cu 110 to 111°). Through its 4 Se, Ti shares edges with 6 Cu. Through its 4 Se, V shares edges with 6 Cu.", "The formation energy is relative to fcc Cu, ω-Ti (lower in r²SCAN than its usual form), bcc V and trigonal Se.", "The relaxed crystal is itself among the listed phases, one built by analogy with a form of Cu₆TaVSe₈.", "No lower state came from starting with parallel or opposed spins.", "Its Fermi level lies about 0.3 eV below a gap of about 1.0 eV, with 1 hole between them for every 16 atoms."]}, "run_times": {"relaxation_and_ground_state": ["The learned potential PET-OMat, first guess at the structure, which DFT may not use (16 atoms): 8 s on 4 vCPUs (Intel Xeon).", "r²SCAN single point, 3 runs (16 atoms): from 21 s (128 k-points, light settings) to 27 s (24 k-points, spin-polarised) on 4 vCPUs (AMD EPYC), summing to 72 s.", "r²SCAN single point, 8 runs: from 16 s (16 atoms, 175 k-points, spin-polarised, light settings) to 50 s (32 atoms, 64 k-points, spin-polarised, light settings) on 16 vCPUs, summing to 4.4 min.", "r²SCAN relaxation (16 atoms, 175 k-points, 5 steps): 21 s on 16 vCPUs (AMD EPYC).", "r²SCAN single point with band energies (16 atoms, 175 k-points, bands at 88 k-points): 23 s on 16 vCPUs (AMD EPYC).", "Together these used 87 vCPU-minutes."]}}